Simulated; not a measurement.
{"formula": "Cu2CdGeSe2S2", "space_group": "C2", "property": "self-trapping of a carrier as a small polaron", "of": {"carrier": "hole"}, "method": {"name": "r²SCAN supercell at one k-point, searched from several distortions in PBEsol, with the carrier's self-interaction avoided by taking its energy from an orbital of the distorted, neutral cell and its forces from a run with a twentieth of it", "program": "VASP 6.6.1, with our DFT code for the permittivities", "known_error": "In 34 cases in oxides and halides, of which only three were free holes, it agreed with measurement on whether a carrier traps itself."}, "notes": ["A starting distortion around a single atom was calculated for Cu, Se and S, and for no other element.", "Only a few of the crystal's bonds and sites were distorted, so a trap elsewhere isn't ruled out.", "The remaining notes are on the crystal's structure and ground state.", "r²SCAN puts Cu's and Ag's filled d levels too high, so such a compound's gap is typically 0.6 to 1.1 eV too narrow, and can close."], "values": {"trapping_energy_eV": 0.0}, "structure": {"cell": {"a": 12.092, "b": 5.626, "c": 5.64, "beta": 117.02}, "sites": [["Cu", "4c", 0.2505, 0, 0.2798], ["Cd", "2a", 0, 0.4955, 0], ["Ge", "2b", 0, 0.015, 0.5], ["Se", "4c", 0.1381, 0.7775, 0.8663], ["S", "4c", 0.1313, 0.2344, 0.4021]], "relaxed_in": "r²SCAN", "starting_structure": "a calculated one from the Open Quantum Materials Database"}, "ground_state": {"method": "r²SCAN", "program": "our DFT code", "energy_above_hull_meV_per_atom": 12, "magnetic_order": "none"}, "notes_on_the_results": {"notes": ["The supercell has 48 atoms, and its images lie 10.4 Å apart. In that cell, at one mean-value k-point, away from Γ, VASP relaxed six starting distortions with PBEsol, in which none bound the hole, and then the likeliest of them with r²SCAN. In r²SCAN, at that k-point, the undistorted cell's highest filled orbital is 65% on Cu, 16% on Se and 16% on S, counting only what lies within spheres about the atoms.", "No self-trapped hole was found. From the likeliest starting structure it spread too far to count as localised in both functionals, even when the forces that it exerts on the atoms were artificially increased. So the trapping energy is given as 0. A large polaron, wider than the cell, isn't ruled out."]}, "run_times": {"this_property": ["Our DFT code, r²SCAN single point (8 atoms, 60 k-points): 11 s on 4 vCPUs (Intel Xeon 6975P-C).", "Our DFT code, r²SCAN DFPT permittivity and Born charges with their ground state (8 atoms, 48 k-points): 1.8 min on 16 vCPUs (AMD EPYC).", "Our DFT code, r²SCAN DFPT Γ-point phonons with their ground state (8 atoms, 48 k-points): 12 min on 16 vCPUs (AMD EPYC)."]}}